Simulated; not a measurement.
{"formula": "RhGa3", "space_group": "P4_2/mnm", "property": "relaxed structure and formation energy", "method": {"name": "r²SCAN", "program": "dft", "known_error": "On alloys and other crystals with few anions or none in our tests, it missed measured formation enthalpies by 0.05 eV per atom and volumes by 1.5% on average. Its competing phases and elements may have used one too. Put on one zero, their energies agreed within 0.13 meV per atom in nine of ten, but about one magnetic run in fifty ended in another state."}, "notes": ["A learned potential took the relaxation's first steps, and DFT finished it. No distortion of lower symmetry was looked for, except any that an order of spins or orbitals brings, so the crystal may be unstable against one.", "The hull is built from a list of measured and predicted phases of these elements, in the same method. Most of those were relaxed by a learned potential and then loosely by DFT, which in a few left the potential's cell as it was.", "In our tests the cohesive energies of 22 transition metals missed by 0.4 eV per atom on average, and a compound carries its elements' errors in proportion.", "The states at the Fermi level are averaged over about 0.1 eV.", "A label such as Ga1 counts that element's sites, in the structure's order.", "The formation energy is relative to fcc Rh and α-Ga."], "structure": {"cell": {"a": 6.482, "c": 6.58}, "sites": [["Rh", "4f", 0.1597, 0.1597, 0], ["Ga", "4c", 0, 0.5, 0], ["Ga", "8j", 0.357, 0.357, 0.2489]], "relaxed_in": "r²SCAN", "before_relaxation": {"source": "a calculated one from the Materials Project", "space_group": "P4_2/mnm", "cell": {"a": 6.484, "c": 6.594}, "sites": [["Rh", "4f", 0.1601, 0.1601, 0], ["Ga", "4c", 0, 0.5, 0], ["Ga", "8j", 0.3571, 0.3571, 0.2493]]}}, "values": {"formation_energy_eV_per_atom": -0.432, "energy_above_hull_meV_per_atom": 16, "cohesive_energy_eV_per_atom": 3.92, "band_gap_eV": 0.0, "states_at_fermi_level_per_eV_per_atom": 0.16, "unenhanced_sommerfeld_coefficient_mJ_per_K2_per_mol_of_atoms": 0.37, "density_g_per_cm3": 7.5, "volume_Å3_per_atom": 17.28, "magnetic_order": "none", "dimensions_of_bonding": 3, "is_polar": false, "nearest_neighbours_Å": {"Rh–Ga": 2.44}, "neighbours": {"Rh": "8 Ga (4 at 2.44 and 4 at 2.57 Å) and 1 Rh at 2.93 Å", "Ga1": "2 Rh at 2.44 Å (180° apart) and 8 Ga (4 at 2.98 and 4 at 2.99 Å)", "Ga2": "3 Rh (1 at 2.44 and 2 at 2.57 Å) and 5 Ga (1 at 2.62, 2 at 2.98 and 2 at 2.99 Å)"}, "lowest_mixture_of_other_formulas": [{"formula": "RhGa2", "space_group": "Pnma", "share_of_atoms": 0.519, "formation_energy_eV_per_atom": -0.578, "structure_is_from": "OQMD"}, {"formula": "Rh4Ga21", "space_group": "Cmce", "share_of_atoms": 0.481, "formation_energy_eV_per_atom": -0.308, "structure_is_from": "the Materials Project"}], "energy_above_that_mixture_meV_per_atom": 16}, "measured": ["The measured enthalpy of formation is −0.465 eV per atom, by direct synthesis calorimetry, taken here to be of the form with space group P4_2/mnm (Meschel and Kleppa, Journal of Alloys and Compounds, 2000).", "A measured enthalpy of formation is usually for about 298 K, and from the elements in their standard states. It includes zero-point motion and the heat that the compound and its elements take up from 0 K, which a calculated formation energy leaves out.", "Measured: formation enthalpy -179 kJ/mol (by direct synthesis calorimetry).", "Measured on Ga3Rh (Cmc21): volume 15.56 Å³/atom (diffraction)."], "notes_on_the_results": {"notes": ["Another structure of this formula, in space group Cmcm, lies 16 meV per atom below the crystal. That structure has a formation energy of −0.449 eV per atom and 15.5 Å³ per atom, and is listed with 8 atoms in its primitive cell. On its own mesh of k-points, that structure's gap is zero in r²SCAN. The Materials Project or the COD lists a sample in that space group.", "No moments survive from a start with parallel spins.", "It has no gap, as the valence and conduction bands overlap, by at least 0.55 eV."]}, "run_times": {"relaxation_and_ground_state": ["r²SCAN single point, 4 runs (16 atoms): from 12 s (128 k-points, light settings) to 70 s (320 k-points) on 4 vCPUs, summing to 2.5 min.", "r²SCAN relaxation (16 atoms, 128 k-points, 7 steps): 16 s on 16 vCPUs (AMD EPYC).", "r²SCAN single point with band energies, 2 runs (16 atoms, 144 k-points): 20 s (bands at 271 k-points) and 21 s (bands at 98 k-points) on 16 vCPUs (AMD EPYC).", "r²SCAN single point with band energies, 2 runs (16 atoms, 144 k-points): 20 s (bands at 20 k-points) and 21 s (bands at 22 k-points) on 4 vCPUs (AMD EPYC).", "Together these used 28 vCPU-minutes."]}}